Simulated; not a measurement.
{"formula": "NiGeF4", "space_group": "Pmn2_1", "property": "band gap and magnetic moments under pressure", "method": {"name": "r²SCAN+U (U = 2.4 eV on Ni), from cells of slightly less and more volume with the shape and atoms relaxed, at 0 K", "program": "dft", "known_error": "In our tests of r²SCAN on nine mostly stiff crystals without moments, the gap's dE/d ln V was on average 1.0 eV from the measured one and its dE/dP 7 meV per GPa, though a soft crystal's error per GPa can be many times that, and those tests say nothing of a magnet's slopes."}, "notes": ["The remaining notes are on the crystal's structure and ground state.", "In our tests on five chlorides and bromides, the gap in r²SCAN with a U was up to 1.5 eV too narrow. We have tested no fluoride, whose gap may be several eV too narrow.", "r²SCAN+U can choose the wrong magnetic order, or give one to a crystal that really has none."], "caution": "Some of these results are doubtful; see the notes after them.", "structure": {"cell": {"a": 5.53, "b": 6.774, "c": 4.862}, "sites": [["Ni", "2a", 0, 0.035, 0], ["Ge", "2a", 0, 0.6687, 0.4266], ["F", "2a", 0, 0.293, 0.1436], ["F", "2a", 0, 0.7925, 0.7646], ["F", "4b", 0.2201, 0.874, 0.2638]], "relaxed_in": "r²SCAN+U (U = 2.4 eV on Ni)", "starting_structure": "a calculated one from the Alexandria database"}, "values": {"gap_slope_with_pressure_meV_per_GPa": null, "gap_slope_with_log_volume_eV": 1.66, "least_direct_gap_slope_with_log_volume_eV": 1.54, "log_moment_slope_with_log_volume": 0.01, "hydrostatic_bulk_modulus_GPa": null}, "ground_state": {"method": "r²SCAN+U", "program": "dft", "energy_above_hull_meV_per_atom": 173, "band_gap_eV": 4.02, "magnetic_order": "antiferromagnetic"}, "notes_on_the_results": {"notes": ["With 2% less and more volume (steps of 0.02 in ln V), and the shape and atoms relaxed, in the same magnetic order, the pressure changes by +0.37 and −0.30 GPa, which is a bulk modulus of 16.6 GPa. Each 1% of volume changes a by 0.24%, b by 0.80% and c by −0.04%. Since layers, chains and molecules are too easily squeezed without dispersion forces, that modulus can't be trusted, and nor can a slope per GPa, so neither counts as a result.", "The r²SCAN+U gap changes by −38 meV when squeezed and by +28 meV when stretched, so dE/d ln V is 1.66 eV and dE/dP is −99.7 meV per GPa.", "The least direct gap changes by −35 meV when squeezed and by +26 meV when stretched, so its dE/d ln V is 1.54 eV and its dE/dP is −92.2 meV per GPa.", "The integral of the spin density's size, which is 0.33 μB per atom, changes by −0.02% when squeezed and by +0.02% when stretched, so d ln m/d ln V is 0.01.", "A small strain leads to a lower energy, so the structure may be unstable, and these results are for it with its symmetry kept.", "The remaining notes are on the crystal's structure and ground state.", "The crystal's relaxation moved far from the starting structure."]}, "run_times": {"this_property": ["r²SCAN+U relaxation in a fixed cell, 8 runs (24 atoms, 100 k-points, spin-polarised): from 32 s (2 steps) to 70 s (6 steps) on 16 vCPUs (AMD EPYC), summing to 6.5 min.", "r²SCAN+U single point with band energies, 3 runs (24 atoms, 100 k-points, bands at 33 k-points, spin-polarised): 28 to 31 s each on 16 vCPUs (AMD EPYC), summing to 88 s.", "Together these used 2.1 vCPU-hours."]}}